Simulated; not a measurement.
{"series": "GaN with n B on cation sites, in a cell of 48 formula units, as a film at +1% strain", "what_changes": "the number n", "about": "These values are gathered from the members' own records, and the series may have further members that aren't given here. A pair of members is compared in the methods that have both. The methods disagree on it if two put it in opposite orders, each by more than any stated margin, and it's otherwise too close to tell if one is within that margin. Signs are counted likewise. A percentage is null where the mean size is within the margin. Agreement between methods doesn't show that they're right.", "quantities": [{"quantity": "the wurtzite phase's gap, in eV", "methods_and_checks": ["DFT, from structures that the learned potential PET-MAD proposed. Each semilocal functional has its own relaxations, and any other method is a single point on those of r²SCAN+rVV10. A film is a bulk cell, strained from its own composition's stress-free wurtzite phase. The gap counts a defect's level. The nearest checks against measurements follow. The HSE06 gap, against AlScN, AlBN, AlYN and ZnMgO films: 12% off on 13 values (mark 10%); the changes are 39% off; 7 of 8 go the right way. This missed our marks."], "members": [{"member": "n = 0 (Ga48N48)", "r²SCAN+rVV10": 2.26, "r²SCAN": 2.26, "PBEsol": 1.79, "LDA": 2.04, "HSE06": 3.15, "G₀W₀@r²SCAN": 3.46}, {"member": "n = 2 (Ga46B2N48)", "r²SCAN+rVV10": 2.39, "r²SCAN": 2.38, "PBEsol": 1.92, "LDA": 2.17, "HSE06": 3.28}, {"member": "n = 4 (Ga44B4N48)", "r²SCAN+rVV10": 2.5, "r²SCAN": 2.49, "PBEsol": 2.03, "LDA": 2.27, "HSE06": 3.39}, {"member": "n = 8 (Ga40B8N48)", "r²SCAN+rVV10": 2.76, "r²SCAN": 2.53, "PBEsol": 2.29, "LDA": 2.53, "HSE06": 3.66}], "agreement": {"margin": 0.03, "all methods": {"on_each_member's_sign": {"agree": 4, "disagree": 0}, "on_each_pair's_order": {"agree": 6, "disagree": 0}}, "r²SCAN against r²SCAN+rVV10": {"on_each_member's_sign": {"agree": 4, "disagree": 0}, "on_each_pair's_order": {"agree": 6, "disagree": 0}, "mean_difference": -0.0625, "mean_absolute_difference_as_percent_of_the_mean_size": 2.5, "mean_absolute_difference_in_changes_between_members_as_percent_of_their_mean_size": 42.9}, "PBEsol against r²SCAN+rVV10": {"on_each_member's_sign": {"agree": 4, "disagree": 0}, "on_each_pair's_order": {"agree": 6, "disagree": 0}, "mean_difference": -0.47, "mean_absolute_difference_as_percent_of_the_mean_size": 19.0, "mean_absolute_difference_in_changes_between_members_as_percent_of_their_mean_size": 0.0}, "LDA against r²SCAN+rVV10": {"on_each_member's_sign": {"agree": 4, "disagree": 0}, "on_each_pair's_order": {"agree": 6, "disagree": 0}, "mean_difference": -0.225, "mean_absolute_difference_as_percent_of_the_mean_size": 9.1, "mean_absolute_difference_in_changes_between_members_as_percent_of_their_mean_size": 2.5}, "HSE06 against r²SCAN+rVV10": {"on_each_member's_sign": {"agree": 4, "disagree": 0}, "on_each_pair's_order": {"agree": 6, "disagree": 0}, "mean_difference": 0.893, "mean_absolute_difference_as_percent_of_the_mean_size": 36.0, "mean_absolute_difference_in_changes_between_members_as_percent_of_their_mean_size": 1.9}}}, {"quantity": "the barrier to uniform reversal by the layered hexagonal structure, in meV per formula unit", "methods_and_checks": ["DFT, from structures that the learned potential PET-MAD proposed. Each semilocal functional has its own relaxations, and any other method is a single point on those of r²SCAN+rVV10. A film is a bulk cell, strained from its own composition's stress-free wurtzite phase. A barrier is its top over the starting state, so it leaves out the larger climb from any lower structure on the way. Barriers have no measured values. The nearest checks against measurements follow, for r²SCAN+rVV10. The steepest slope of a uniform reversal's energy against its polarisation, in stress-free cells, against alloy films' coercive fields: 4.0 times as large on 9 values (mark 50%). This missed our marks. In clamped AlScN it's 6 times. Films switch by nuclei and moving walls. That slope's relative changes, against those of coercive fields: the changes are 39% off; 12 of 14 go the right way. This met our marks."], "members": [{"member": "n = 0 (Ga48N48)", "r²SCAN+rVV10": 534.7, "r²SCAN": 530.5, "PBEsol": 509.9, "LDA": 534.3, "HSE06": 536.4, "RPA@r²SCAN": 544.1}, {"member": "n = 2 (Ga46B2N48)", "r²SCAN+rVV10": 496.5, "r²SCAN": 488.4, "PBEsol": 476.7, "LDA": 501.8, "HSE06": 494.0}, {"member": "n = 4 (Ga44B4N48)", "r²SCAN+rVV10": 449.5, "r²SCAN": 439.4, "PBEsol": 435.1, "LDA": 460.5, "HSE06": 444.8}, {"member": "n = 8 (Ga40B8N48)", "r²SCAN+rVV10": 394.3, "r²SCAN": 379.7, "PBEsol": 389.4, "LDA": 413.9, "HSE06": 383.7}], "agreement": {"margin": 2.0, "all methods": {"on_each_member's_sign": {"agree": 4, "disagree": 0}, "on_each_pair's_order": {"agree": 6, "disagree": 0}}, "r²SCAN against r²SCAN+rVV10": {"on_each_member's_sign": {"agree": 4, "disagree": 0}, "on_each_pair's_order": {"agree": 6, "disagree": 0}, "mean_difference": -9.25, "mean_absolute_difference_as_percent_of_the_mean_size": 2.0, "mean_absolute_difference_in_changes_between_members_as_percent_of_their_mean_size": 7.1}, "PBEsol against r²SCAN+rVV10": {"on_each_member's_sign": {"agree": 4, "disagree": 0}, "on_each_pair's_order": {"agree": 6, "disagree": 0}, "mean_difference": -16.0, "mean_absolute_difference_as_percent_of_the_mean_size": 3.4, "mean_absolute_difference_in_changes_between_members_as_percent_of_their_mean_size": 13.9}, "LDA against r²SCAN+rVV10": {"on_each_member's_sign": {"agree": 4, "disagree": 0}, "on_each_pair's_order": {"agree": 6, "disagree": 0}, "mean_difference": 8.87, "mean_absolute_difference_as_percent_of_the_mean_size": 1.9, "mean_absolute_difference_in_changes_between_members_as_percent_of_their_mean_size": 14.0}, "HSE06 against r²SCAN+rVV10": {"on_each_member's_sign": {"agree": 4, "disagree": 0}, "on_each_pair's_order": {"agree": 6, "disagree": 0}, "mean_difference": -4.03, "mean_absolute_difference_as_percent_of_the_mean_size": 1.0, "mean_absolute_difference_in_changes_between_members_as_percent_of_their_mean_size": 8.4}}}, {"quantity": "the barrier on the lowest free path found, in meV per formula unit", "methods_and_checks": ["DFT, from structures that the learned potential PET-MAD proposed. Each semilocal functional has its own relaxations, and any other method is a single point on those of r²SCAN+rVV10. A film is a bulk cell, strained from its own composition's stress-free wurtzite phase. A barrier is its top over the starting state, so it leaves out the larger climb from any lower structure on the way. On a free path the rows of atoms needn't reverse in step, so its barrier depends on the cell's size. The main method is r²SCAN+rVV10. The other methods have only the saddle that is highest in the main one. Barriers have no measured values. The nearest checks against measurements follow, for r²SCAN+rVV10. The steepest slope of a uniform reversal's energy against its polarisation, in stress-free cells, against alloy films' coercive fields: 4.0 times as large on 9 values (mark 50%). This missed our marks. In clamped AlScN it's 6 times. Films switch by nuclei and moving walls. That slope's relative changes, against those of coercive fields: the changes are 39% off; 12 of 14 go the right way. This met our marks."], "members": [{"member": "n = 0 (Ga48N48)", "r²SCAN+rVV10": 121.4, "r²SCAN": 115.4, "PBEsol": 113.9, "LDA": 121.6, "HSE06": 113.6}, {"member": "n = 2 (Ga46B2N48)", "r²SCAN+rVV10": 110.8, "r²SCAN": 104.8, "PBEsol": 103.8, "LDA": 111.3, "HSE06": 102.3}, {"member": "n = 4 (Ga44B4N48)", "r²SCAN+rVV10": 113.3, "r²SCAN": 106.9, "PBEsol": 108.2, "LDA": 115.9, "HSE06": 105.2}, {"member": "n = 8 (Ga40B8N48)", "r²SCAN+rVV10": 103.1, "r²SCAN": 98.3, "PBEsol": 96.7, "LDA": 103.9, "HSE06": 94.3}], "agreement": {"margin": 2.0, "all methods": {"on_each_member's_sign": {"agree": 4, "disagree": 0}, "on_each_pair's_order": {"agree": 6, "disagree": 0}}, "r²SCAN against r²SCAN+rVV10": {"on_each_member's_sign": {"agree": 4, "disagree": 0}, "on_each_pair's_order": {"agree": 6, "disagree": 0}, "mean_difference": -5.8, "mean_absolute_difference_as_percent_of_the_mean_size": 5.2, "mean_absolute_difference_in_changes_between_members_as_percent_of_their_mean_size": 8.4}, "PBEsol against r²SCAN+rVV10": {"on_each_member's_sign": {"agree": 4, "disagree": 0}, "on_each_pair's_order": {"agree": 6, "disagree": 0}, "mean_difference": -6.5, "mean_absolute_difference_as_percent_of_the_mean_size": 5.8, "mean_absolute_difference_in_changes_between_members_as_percent_of_their_mean_size": 13.6}, "LDA against r²SCAN+rVV10": {"on_each_member's_sign": {"agree": 4, "disagree": 0}, "on_each_pair's_order": {"agree": 6, "disagree": 0}, "mean_difference": 1.03, "mean_absolute_difference_as_percent_of_the_mean_size": 0.9, "mean_absolute_difference_in_changes_between_members_as_percent_of_their_mean_size": 13.1}, "HSE06 against r²SCAN+rVV10": {"on_each_member's_sign": {"agree": 4, "disagree": 0}, "on_each_pair's_order": {"agree": 6, "disagree": 0}, "mean_difference": -8.3, "mean_absolute_difference_as_percent_of_the_mean_size": 7.4, "mean_absolute_difference_in_changes_between_members_as_percent_of_their_mean_size": 5.9}}}, {"quantity": "the polarisation that reverses by the layered hexagonal structure, in μC/cm²", "methods_and_checks": ["DFT, from structures that the learned potential PET-MAD proposed. Each semilocal functional has its own relaxations, and any other method is a single point on those of r²SCAN+rVV10. A film is a bulk cell, strained from its own composition's stress-free wurtzite phase. The nearest checks against measurements follow, for r²SCAN+rVV10. The polarisation, against the remanent one of AlScN, AlBN, AlYN, AlGdN, GaScN and ZnMgO films: 7% off on 15 values (mark 10%); the changes are 37% off; 6 of 6 go the right way. This met our marks."], "members": [{"member": "n = 0 (Ga48N48)", "r²SCAN+rVV10": 130.3, "r²SCAN": 129.8, "PBEsol": 129.9, "LDA": 132.6}, {"member": "n = 2 (Ga46B2N48)", "r²SCAN+rVV10": 132.7, "r²SCAN": 132.2, "PBEsol": 132.4, "LDA": 135.0}, {"member": "n = 4 (Ga44B4N48)", "r²SCAN+rVV10": 134.6, "r²SCAN": 134.0, "PBEsol": 134.2, "LDA": 136.9}, {"member": "n = 8 (Ga40B8N48)", "r²SCAN+rVV10": 139.9, "r²SCAN": 138.3, "PBEsol": 139.6, "LDA": 141.9}], "agreement": {"margin": 0.3, "all methods": {"on_each_member's_sign": {"agree": 4, "disagree": 0}, "on_each_pair's_order": {"agree": 6, "disagree": 0}}, "r²SCAN against r²SCAN+rVV10": {"on_each_member's_sign": {"agree": 4, "disagree": 0}, "on_each_pair's_order": {"agree": 6, "disagree": 0}, "mean_difference": -0.8, "mean_absolute_difference_as_percent_of_the_mean_size": 0.6, "mean_absolute_difference_in_changes_between_members_as_percent_of_their_mean_size": 11.1}, "PBEsol against r²SCAN+rVV10": {"on_each_member's_sign": {"agree": 4, "disagree": 0}, "on_each_pair's_order": {"agree": 6, "disagree": 0}, "mean_difference": -0.35, "mean_absolute_difference_as_percent_of_the_mean_size": 0.3, "mean_absolute_difference_in_changes_between_members_as_percent_of_their_mean_size": 1.3}, "LDA against r²SCAN+rVV10": {"on_each_member's_sign": {"agree": 4, "disagree": 0}, "on_each_pair's_order": {"agree": 6, "disagree": 0}, "mean_difference": 2.23, "mean_absolute_difference_as_percent_of_the_mean_size": 1.7, "mean_absolute_difference_in_changes_between_members_as_percent_of_their_mean_size": 2.9}}}]}